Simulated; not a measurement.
{"material": "amorphous SiO₂/largely crystalline HfO₂ with an oxide layer of 50% Mg and 50% Tm, at 3.6×10¹⁴ cations/cm²", "family": "thinner and thicker dipole layers between amorphous silica and largely crystalline hafnia", "design": {"dopant": "Mg", "codopant": "Tm", "share": 50, "cations": 4}, "added_cations_1e14_per_cm2": {"Mg": 1.81, "Tm": 1.81}, "method": "Learned potentials made this structure. NEP89 quenched the two films, and PET-MAD relaxed them, and then, with every mass set to 25 u, melted the middle of the stack at 5000 K, held it at 3200 K for 4.5 ps, cooled it to 1400 K in 9 ps and then to 100 K, and relaxed it. r²SCAN in our DFT code at 500 eV (PAW, Γ point, dipole correction) then relaxed it for up to 12 steps, towards 0.12 eV/Å. Atoms tagged 0 stayed where the potentials put them, and those tagged 2 moved as one body. The undoped stacks' and crystalline oxides' values were calculated beforehand in our DFT code, with the same PAW files. A threshold shift is the vacuum step of a blank, which is the same stack with a layer of HfO₂, less this stack's. The learned potential is poor for open 4f shells, so it melted Lu in place of Tm, and only the DFT relaxation tells the two apart. There Tm is trivalent, with its 4f electrons held in the core, so their levels are left out of the gap. The blank's layer has as many cations as this one. What HSE06 adds to the blank is taken from a blank with eight. No cell was tested for whether bonds still join the silica to the hafnia.", "check_against_measurements": "At this dose the method failed its check. With La, Al and Y, mean shifts from the blank were 0.165 V off, where predicting no shift gives 0.166, though the three came out in the measured order. From the stack with no layer, which wasn't the check's zero, they were 0.05 V off. The measured values were interpolated or scaled from other doses, and the other elements and quantities are unchecked at this one. Measured with Mg alone, in other stacks: −0.2 V (Ritzenthaler et al., ICICDT 2015) and −0.5 V (Sato et al., VLSI Symposium 2008), both at unknown doses. No measured shift was compared for Tm.", "limits": "There is no silicon channel, gate metal or fixed charge, and the layer was put at the interface by hand. The potentials have no explicit long-range electrostatics. PET-MAD's energies favour large dipoles more than r²SCAN's do, so it probably exaggerates differences between layers. The slab's free faces can set its gap. The melt's height is fixed by an assumed volume for each oxide, which the added thickness mostly repeats.", "note": "This is one small glass. Its step scatters from glass to glass by 0.6 to 1.2 V, depending on the layer, so only the mean of many is a prediction. A state's shares are as our DFT code divides it among the atoms, and another division would give other shares.", "caution": "Some of these results are doubtful; see the notes after them.", "zero_of_the_shifts": "The blank only adds HfO₂ to HfO₂, which should shift nothing, yet its vacuum step lies 0.21 ± 0.05 V from that of the stack with no layer, for an unknown cause. So the zero of these shifts is unsure by about that much, and those from the blank were mostly more negative than the measured ones.", "threshold_shift_of_all_cells_V": {"mean": -0.26, "standard_error": 0.084, "cells": 127, "mean_from_the_stack_with_no_layer": -0.047}, "r2SCAN": {"vacuum_step_hafnia_less_silica_eV": -1.593, "slab_gap_eV": 3.714, "highest_filled_state_shares": {"O": 0.95, "Si": 0.0, "Hf": 0.04, "Tm": 0.0, "Mg": 0.0}, "lowest_empty_state_shares": {"O": 0.4, "Si": 0.0, "Hf": 0.6, "Tm": 0.0, "Mg": 0.0}, "threshold_shift_V": 0.238, "largest_force_left_eV_per_angstrom": 0.108, "dopants": {"Mg": {"effective_coordination_number": 4.47, "oxygen_bond_angstrom": 2.051, "share_of_its_oxygens_on_Si": 0.44, "share_of_its_oxygens_on_Hf": 0.78}, "Tm": {"effective_coordination_number": 4.83, "oxygen_bond_angstrom": 2.183, "share_of_its_oxygens_on_Si": 0.62, "share_of_its_oxygens_on_Hf": 0.5}}, "Si_O_Si_bridges": 42, "oxygens_on_one_Si": 12, "O_O_bonds": 0}, "structure_from_the_learned_potentials": {"cell_angstrom": [10.5, 10.5, 28.0], "elements": "O O O O O O Si Si O Si Si O Si Si O O O Si O O O O O Si O Si O O O O O O Si O O Si Si Si O Si O O O O Si O O O Si O O Si Si Si O Si O O O Si O Si O O O Si O O O Si O O O Hf O Hf O O Hf O O O O O Hf Hf O O O O O O Hf O Hf O O O O Hf O O O O O O Hf Hf Hf Hf O O Hf O O O Hf Hf O O O Hf O O O Hf Hf Hf O Hf O O O Hf Hf O O Hf O O O O O Hf Tm O Mg Mg O O Tm O O", "tags": "010010110101110000001111100001100101110110010101000011100010001111111111211221122212122212112112111122211112121122222122212122222121121112112111111111111", "positions_angstrom": [[6.141, 8.973, 7.753], [10.371, 5.779, 11.793], [9.391, 1.949, 9.513], [10.166, 5.298, 6.707], [0.896, 7.722, 10.27], [6.963, 2.756, 8.865], [8.363, 3.197, 9.635], [1.13, 5.106, 15.112], [1.742, 6.793, 5.935], [4.452, 9.961, 11.04], [8.683, 5.002, 7.313], [8.946, 0.122, 11.621], [7.212, 4.022, 12.176], [4.958, 1.882, 12.87], [5.403, 3.307, 6.908], [3.148, 7.397, 8.112], [1.824, 9.548, 8.436], [3.17, 6.574, 6.707], [3.683, 3.306, 8.885], [4.172, 9.455, 9.502], [4.384, 1.014, 11.611], [9.629, 8.577, 13.6], [8.29, 3.276, 11.242], [2.997, 4.069, 10.297], [6.014, 9.638, 11.322], [0.199, 6.823, 6.457], [8.494, 9.266, 7.029], [4.538, 7.1, 5.979], [6.724, 8.22, 5.458], [2.349, 3.106, 11.462], [3.681, 2.583, 13.655], [7.877, 6.436, 7.092], [0.592, 8.653, 9.023], [1.877, 5.237, 10.07], [10.077, 9.801, 9.506], [9.04, 0.4, 9.997], [1.183, 6.356, 11.092], [7.259, 0.886, 14.61], [7.638, 0.006, 9.267], [6.335, 8.102, 11.679], [7.619, 9.976, 13.804], [3.407, 5.007, 6.959], [8.854, 4.558, 8.886], [2.17, 6.92, 12.253], [5.357, 8.448, 6.396], [5.324, 5.136, 14.355], [4.016, 9.436, 6.738], [5.97, 3.02, 12.37], [8.147, 7.855, 6.247], [7.968, 3.675, 6.628], [6.979, 1.038, 6.92], [7.304, 10.127, 7.741], [2.169, 3.047, 13.09], [5.46, 5.667, 10.369], [7.311, 0.336, 16.129], [4.506, 4.257, 7.874], [0.11, 7.644, 7.859], [5.345, 5.358, 8.788], [5.594, 7.262, 10.513], [3.329, 9.028, 8.186], [9.567, 7.525, 5.479], [6.842, 2.643, 7.256], [7.881, 4.656, 13.512], [2.122, 4.505, 13.894], [3.561, 9.067, 12.015], [8.63, 9.399, 12.64], [4.223, 4.864, 11.023], [1.297, 2.218, 16.912], [6.772, 5.227, 11.189], [2.603, 8.272, 13.057], [1.599, 9.351, 13.649], [1.016, 2.131, 13.696], [10.39, 3.462, 22.54], [1.937, 8.08, 18.695], [6.587, 7.507, 18.574], [10.388, 10.152, 21.015], [5.138, 9.034, 20.728], [3.209, 9.891, 18.994], [5.152, 2.21, 18.275], [5.137, 6.312, 20.529], [5.139, 3.782, 20.719], [6.886, 3.462, 22.538], [0.525, 6.598, 14.893], [8.638, 9.037, 20.722], [5.247, 9.227, 18.016], [6.888, 4.9, 21.009], [10.39, 6.268, 22.48], [10.386, 1.018, 22.492], [1.692, 9.314, 17.153], [1.637, 9.032, 20.723], [5.79, 7.707, 13.114], [3.408, 4.945, 18.894], [1.637, 7.56, 22.112], [10.466, 4.283, 18.878], [1.846, 3.853, 18.128], [8.639, 3.787, 20.726], [9.17, 2.341, 17.135], [10.324, 4.177, 15.237], [8.696, 8.727, 17.159], [5.182, 5.977, 18.415], [5.146, 1.061, 20.531], [8.638, 6.314, 20.526], [3.385, 8.708, 22.542], [7.181, 2.153, 18.524], [3.831, 7.55, 18.221], [8.342, 2.046, 14.409], [5.086, 7.179, 14.833], [1.638, 2.313, 22.117], [8.526, 0.406, 17.78], [5.137, 7.561, 22.115], [5.599, 6.048, 16.529], [8.383, 5.367, 17.168], [10.39, 4.898, 21.009], [3.388, 6.265, 22.484], [1.642, 6.309, 20.526], [10.386, 8.709, 22.539], [3.388, 10.146, 21.014], [10.223, 2.097, 15.288], [6.887, 6.268, 22.483], [6.888, 8.71, 22.541], [8.639, 1.067, 20.531], [1.727, 0.672, 18.173], [1.64, 3.78, 20.722], [10.068, 0.204, 15.927], [3.389, 3.459, 22.539], [3.389, 4.898, 21.009], [8.637, 7.564, 22.111], [5.14, 2.314, 22.113], [3.39, 1.017, 22.484], [7.041, 5.036, 15.424], [1.634, 1.06, 20.534], [5.172, 3.446, 16.74], [6.776, 4.763, 18.983], [6.888, 10.152, 21.016], [8.509, 3.701, 18.41], [0.128, 7.305, 18.501], [7.603, 6.853, 14.972], [8.638, 2.314, 22.118], [6.929, 10.082, 18.865], [3.043, 2.308, 18.684], [6.892, 1.02, 22.491], [4.798, 0.573, 17.385], [10.408, 0.073, 18.842], [8.604, 7.121, 18.289], [0.54, 8.89, 15.325], [5.611, 8.675, 16.123], [3.97, 4.019, 15.247], [7.529, 8.816, 15.581], [3.266, 7.63, 14.423], [7.98, 8.096, 11.826], [9.325, 6.427, 13.434], [5.746, 1.159, 14.085], [2.201, 4.869, 16.366]]}, "structure_after_r2SCAN": {"cell_angstrom": [10.5, 10.5, 28.0], "elements": "O O O O O O Si Si O Si Si O Si Si O O O Si O O O O O Si O Si O O O O O O Si O O Si Si Si O Si O O O O Si O O O Si O O Si Si Si O Si O O O Si O Si O O O Si O O O Si O O O Hf O Hf O O Hf O O O O O Hf Hf O O O O O O Hf O Hf O O O O Hf O O O O O O Hf Hf Hf Hf O O Hf O O O Hf Hf O O O Hf O O O Hf Hf Hf O Hf O O O Hf Hf O O Hf O O O O O Hf Tm O Mg Mg O O Tm O O", "tags": "010010110101110000001111100001100101110110010101000011100010001111111111211221122212122212112112111122211112121122222122212122222121121112112111111111111", "positions_angstrom": [[6.141, 8.973, 7.753], [10.307, 5.704, 11.592], [9.391, 1.949, 9.513], [10.166, 5.298, 6.707], [0.921, 7.718, 10.257], [6.963, 2.756, 8.865], [8.366, 3.19, 9.611], [1.06, 4.854, 14.965], [1.742, 6.793, 5.935], [4.406, 9.877, 11.046], [8.683, 5.002, 7.313], [8.977, 0.092, 11.608], [7.116, 3.902, 12.111], [4.901, 1.763, 12.807], [5.403, 3.307, 6.908], [3.148, 7.397, 8.112], [1.824, 9.548, 8.436], [3.17, 6.574, 6.707], [3.683, 3.306, 8.885], [4.172, 9.455, 9.502], [4.255, 0.909, 11.591], [9.516, 8.402, 13.511], [8.252, 3.238, 11.204], [2.968, 4.038, 10.24], [5.983, 9.618, 11.308], [0.199, 6.823, 6.457], [8.494, 9.266, 7.029], [4.538, 7.1, 5.979], [6.724, 8.22, 5.458], [2.326, 3.011, 11.336], [3.627, 2.472, 13.577], [7.877, 6.436, 7.092], [0.592, 8.653, 9.023], [1.843, 5.176, 9.938], [10.077, 9.801, 9.506], [9.046, 0.402, 9.989], [1.155, 6.276, 10.966], [7.219, 0.693, 14.483], [7.638, 0.006, 9.267], [6.347, 8.072, 11.558], [7.528, 9.818, 13.621], [3.407, 5.007, 6.959], [8.854, 4.558, 8.886], [2.171, 6.731, 12.142], [5.357, 8.448, 6.396], [5.308, 4.918, 14.126], [4.016, 9.436, 6.738], [5.901, 2.863, 12.212], [8.147, 7.855, 6.247], [7.968, 3.675, 6.628], [6.979, 1.038, 6.92], [7.304, 10.127, 7.741], [2.124, 2.884, 12.945], [5.41, 5.648, 10.368], [7.314, 0.072, 15.968], [4.506, 4.257, 7.874], [0.11, 7.644, 7.859], [5.345, 5.358, 8.788], [5.569, 7.244, 10.42], [3.329, 9.028, 8.186], [9.567, 7.525, 5.479], [6.842, 2.643, 7.256], [7.866, 4.426, 13.444], [1.994, 4.343, 13.693], [3.568, 8.906, 11.99], [8.618, 9.298, 12.515], [4.153, 4.866, 11.002], [1.329, 1.907, 16.69], [6.698, 5.189, 11.223], [2.564, 8.082, 12.959], [1.495, 9.108, 13.517], [1.004, 1.9, 13.498], [10.434, 3.078, 22.282], [1.97, 7.738, 18.443], [6.615, 7.152, 18.326], [10.432, 9.769, 20.756], [5.182, 8.65, 20.469], [3.258, 9.546, 18.746], [5.192, 1.905, 18.071], [5.182, 5.928, 20.27], [5.183, 3.399, 20.46], [6.93, 3.079, 22.279], [0.408, 6.322, 14.72], [8.682, 8.654, 20.464], [5.263, 8.908, 17.81], [6.932, 4.517, 20.75], [10.434, 5.885, 22.222], [10.43, 0.635, 22.233], [1.765, 8.995, 16.909], [1.681, 8.649, 20.465], [5.874, 7.577, 12.986], [3.446, 4.572, 18.651], [1.681, 7.176, 21.853], [10.498, 3.954, 18.636], [1.864, 3.515, 17.896], [8.683, 3.404, 20.467], [9.221, 2.008, 16.967], [10.316, 3.868, 15.186], [8.743, 8.413, 16.89], [5.198, 5.611, 18.174], [5.19, 0.678, 20.272], [8.682, 5.931, 20.267], [3.429, 8.325, 22.284], [7.216, 1.821, 18.313], [3.854, 7.193, 18.008], [8.324, 1.833, 14.292], [5.066, 6.947, 14.619], [1.682, 1.93, 21.858], [8.574, 0.098, 17.58], [5.181, 7.178, 21.856], [5.53, 5.804, 16.293], [8.386, 5.061, 16.957], [10.434, 4.515, 20.75], [3.433, 5.882, 22.225], [1.686, 5.926, 20.267], [10.43, 8.326, 22.28], [3.432, 9.763, 20.755], [10.234, 1.815, 15.101], [6.931, 5.885, 22.224], [6.932, 8.327, 22.282], [8.683, 0.683, 20.272], [1.785, 0.333, 17.918], [1.684, 3.396, 20.463], [10.071, -0.066, 15.767], [3.433, 3.076, 22.28], [3.433, 4.515, 20.75], [8.681, 7.181, 21.852], [5.184, 1.931, 21.854], [3.435, 0.634, 22.225], [7.019, 4.801, 15.288], [1.678, 0.676, 20.275], [5.206, 3.218, 16.575], [6.788, 4.402, 18.737], [6.932, 9.769, 20.757], [8.543, 3.38, 18.184], [0.174, 6.958, 18.192], [7.569, 6.613, 14.833], [8.682, 1.931, 21.859], [6.976, 9.716, 18.63], [3.08, 1.966, 18.442], [6.936, 0.636, 22.232], [4.848, 0.271, 17.187], [10.477, -0.31, 18.609], [8.623, 6.825, 18.038], [0.468, 8.572, 15.213], [5.617, 8.404, 15.926], [3.972, 3.851, 15.115], [7.516, 8.572, 15.352], [3.229, 7.432, 14.315], [7.991, 8.065, 11.593], [9.218, 6.258, 13.237], [5.705, 1.055, 14.014], [2.191, 4.634, 16.176]]}, "notes_on_the_results": {"known_limit": "Where our DFT code holds a lanthanide's 4f shell in the core, it uses pslibrary's PAW files with an added f projector. That projector was set by agreement with VASP, so a repeat in VASP isn't wholly independent. "}, "run_times": ["melt and quench of 2 cells with the learned potential PET-MAD, 64 runs (153 atoms): 1,889 to 3,567 s each on 4 vCPUs (AMD EPYC, Intel Xeon).", "r²SCAN relaxation in our DFT code, 128 runs (153 atoms): 100 to 646 s each on 16 vCPUs (AMD EPYC, Intel Xeon).", "HSE06 single point in our DFT code, 4 runs (153 atoms): 414 to 759 s each on 16 vCPUs (AMD EPYC)."]}